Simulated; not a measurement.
{"property": "binding of a point defect to a dislocation", "host": "BAs", "host_structure": "zinc-blende", "dislocation": "90° Shockley partial", "burgers_vector": "1/6⟨112⟩, 1.95 Å long", "line": "⟨110⟩", "glide_plane": "{111}", "core": "As core", "form": "glide set, with the double-period reconstruction", "defect": "Bi in place of As", "series": ["Substitutes for As, and its vacancy, at the 90° Shockley partial (As core; double period) in BAs, by defect", "Bi in place of As at the dislocations of BAs, by dislocation"], "definition": "The defect's energy in the perfect crystal less that at its best place found at the core, each over the same cell without it, so that a positive value means attraction. The defect is defined by the atoms added and removed, and may take any shape. The main value has the Fermi level 15% of the way up each method's own gap, which is about as near to the middle as the clean cores stay neutral in both r²SCAN and HSE06, and on each side the charge that HSE06 makes stable there, among those found. The cores' own bands keep their filling.", "cell": "A periodic cell of 576 atoms, 13.5 Å long along the line, has two straight dislocations of opposite sign, joined by a ribbon of intrinsic stacking fault. Each lies 17 Å from the nearest other, and the cell was strained to cancel its mean stress, except along the line. The two cores are chemically unlike, and can carry opposite charges, which shifts each one's electrostatic potential. One dislocation takes the defect.", "method": "Plane-wave PAW DFT in our DFT code, at 0 K, with no vibrations or spin–orbit coupling. Every run has a cutoff of 330 eV (the middle of its fade, and below the program's default for many elements), with our DFT code's larger frozen core for As, and Gaussian smearing of 0.01 eV. r²SCAN relaxed the structures, at its own lattice. The values in HSE06 and a dielectric-dependent r²SCAN hybrid (10.7% exact exchange, which is 1/ε∞ in r²SCAN) are single points on those. Each supercell's energy follows our DFT code's search for lower electronic states, magnetic ones included. The reference is a perfect supercell of 576 atoms with the same length along the line. Forces are under 0.02 eV/Å, at the k-point (¼, ¼, ¼). Charged cells have Kumagai and Oba's correction, with r²SCAN's static permittivity (a mean of 9.4), and the two cells are aligned by the potential at the atoms farthest from the cores. A charge counts only where our own test finds its carriers bound to the defect, and not spread through the cell or along a core. A carrier that only a hybrid's own relaxation would trap is missed.", "search": "At the core the learned potential PET-MAD made 64 relaxations, from unlike sites and from random leaps. At each charge of the main search another learned potential relaxed 42 starts. DFT relaxed 27 structures: the lowest of those and some sites picked for their strain or bonding, and at other charges its own lowest and some with a bond opened. The perfect crystal was searched likewise, with 3 in DFT.", "known_errors": "This kind of calculation missed its small check against measurements. In Si, r²SCAN binds neutral O 44% and neutral B 90% more strongly than measured, and neutral Au 53% more weakly, though measurements average over sites. A weaker check of sites, mostly against images of nitride alloys, passed with 9 of 10: in eight cases in GaN, AlN and diamond (four from one experiment) r²SCAN puts the solute on the observed side of the core, as its size alone would, and in GaN it picks the dislocation that gathers more Al, but not the one that gathers more Mg. Binding energies in other hosts, and the charge levels, are unchecked. In 15 repeats, a cell with 1.8 times the atoms changed r²SCAN's binding by 0.025 eV (3%) on average, and by up to 0.08 eV (20%) for a charged dopant in GaAs. In 5, a longer line changed it by 0.016 eV (1%) on average. In 29 random cases, two searches from different seeds, one twice as wide and neither with exchanges of atoms, gave main values within 0.05 eV in 25. For a vacancy and an interstitial in SiC they differed by 0.6 and 0.7 eV (19 and 66%). In 6 cases the energy at some charge differed by over 0.1 eV, so the other charges and the levels are less sure. On 67 bindings in 14 semiconductors, r²SCAN in VASP differed by 0.024 eV (2%) on average, and at most by 0.18 eV (43%), for Cu in InP. That leaves out five in which VASP ended in another spin state, and those in which it gave no value. In 58 tests of r²SCAN, PBEsol and RPBE on small cells, these settings gave forces within 0.5% of those at 600 eV with the default cores.", "doubts": ["Some of these results are doubtful; see the notes after them."], "charge": {"at_the_core": 0, "in_the_perfect_crystal": 0}, "binding_energy_eV": {"r²SCAN": 0.74, "HSE06": 0.72, "dielectric-dependent r²SCAN hybrid": 0.74}, "by_charge": {"+2": {"r²SCAN at the core": "leaves holes in a band", "r²SCAN in the perfect crystal": "leaves holes in a band"}, "0": {"r²SCAN at the core": "4 B at 2.30–2.34 Å, 0.0 μB", "r²SCAN in the perfect crystal": "4 B at 2.26 Å, 0.0 μB", "binding_eV": {"r²SCAN": 0.74, "HSE06": 0.72}}, "−1": {"r²SCAN at the core": "4 B at 2.31–2.33 Å, 1.0 μB, but not stable while the clean core is neutral, so the core itself may hold these carriers", "r²SCAN in the perfect crystal": "not calculated"}, "−2": {"r²SCAN at the core": "3 B at 2.26–2.28 Å, 0.0 μB, but not stable while the clean core is neutral, so the core itself may hold these carriers", "r²SCAN in the perfect crystal": "leaves electrons in a band"}, "−3": {"r²SCAN at the core": "3 B at 2.26–2.27 Å, 1.0 μB, but not stable while the clean core is neutral, so the core itself may hold these carriers", "r²SCAN in the perfect crystal": "not calculated"}}, "charge_levels": {"about": "Transitions between the charges that count, in eV above the perfect crystal's valence edge, so with no shallow, hydrogen-like ones. HSE06 has only the charges that r²SCAN makes stable, or nearly so, in or near its gap, at the core or in the crystal. The core's are given only within the window in which the clean core stays neutral, as judged by the clean array's bands and by opening a bond to trap two carriers. Here it's narrowed by a deeper trap, which separate runs found by relaxing a guest's charged form without the guest.", "r²SCAN": {"crystal's_gap": 1.4, "in_the_perfect_crystal": "none found", "window": [0.11, 0.23], "at_the_core": "none found", "binding_eV_with_the_Fermi_level_at_the_window's_ends": [0.74, 0.74]}, "HSE06": {"crystal's_gap": 1.84, "in_the_perfect_crystal": "none found", "window": [0.13, 0.6], "at_the_core": "none found", "binding_eV_with_the_Fermi_level_at_the_window's_ends": [0.72, 0.72]}}, "by_place": {"about": "r²SCAN's binding at each unlike place that it relaxed, with the charge 0 there and in the perfect crystal. It leaves out 2 where the defect didn't hold that charge or the other dislocation changed, which may be lower.", "columns": ["x from the core's middle (Å)", "y", "the clean site's volume (% over the crystal's)", "nearest atoms", "binding (eV)"], "rows": [[0.3, 2.0, 9.5, "4 B at 2.30–2.34 Å", 0.74], [0.2, 2.0, 8.9, "4 B at 2.26–2.39 Å", 0.63], [-2.9, 2.1, 5.3, "4 B at 2.26–2.36 Å", 0.5], [-2.3, -0.8, 12.9, "3 B + 1 As at 2.25–2.70 Å", 0.39], [0.5, -0.8, 9.6, "3 B + 1 As at 2.24–2.71 Å", 0.37], [-7.7, 7.6, 0.3, "4 B at 2.26–2.27 Å", 0.03, "between the dislocations"], [-1.7, -3.6, -6.0, "4 B at 2.21–2.25 Å", -0.58]]}, "structures_in_r²SCAN": {"about": "Of the main states. Atoms are given in Å from the guest, with z along the line, and at the core y normal to {111}. The crystal's nearest neighbours are 2.07 Å apart. A Löwdin charge depends on its basis, and suits only a comparison of the two places.", "clean_core": {"period_ang": 6.77, "in_6.77_ang_of_line": {"rings_of_3_4_5_or_7_atoms": {"5": 4, "7": 8}, "atoms_without_their_four_usual_neighbours": {"As bonded to 1 As and 3 B": 4}}, "shortest_and_longest_bonds_ang": {"B–As": [2.02, 2.24], "As–As": [2.54, 2.55]}, "least_and_greatest_bond_angle_deg": [94, 134]}, "at_the_core": {"ang_from_the_core's_middle": 2.1, "side": "away from the extra half-plane (stretched)", "clean_site's_Voronoi_volume_percent_over_the_crystal's": 9.5, "clean_site's_neighbours": {"B": 4}, "nearest_atoms": "4 B at 2.30–2.34 Å", "ang_off_its_site": 0.03, "host_atoms_that_moved_over_0.3_bonds": 0, "Lowdin_charge_e": 0.77, "moment_added_to_the_cell_muB": 0.0, "atoms": ["Bi 0.00 0.00 0.00", "B 2.17 0.79 -0.07", "B -1.26 0.72 1.79", "B 0.63 -2.22 0.18", "B -1.27 0.72 -1.82", "As -0.43 -2.99 -1.35", "As -0.24 -0.04 -3.41", "As -0.25 -0.04 3.42", "As 1.95 2.85 -0.07", "As -1.14 2.81 1.66", "As 3.08 0.02 1.64", "As -1.14 2.81 -1.75", "As 3.06 0.03 -1.79", "As 0.26 -2.99 2.04", "As -3.26 0.03 1.62"]}, "in_the_perfect_crystal": {"nearest_atoms": "4 B at 2.26 Å", "ang_off_its_site": 0.0, "host_atoms_that_moved_over_0.3_bonds": 0, "Lowdin_charge_e": 0.83, "moment_added_to_the_cell_muB": 0.0, "relaxation_volume_from_the_cell's_pressure_ang3": 11.8, "atoms": ["Bi 0.00 0.00 0.00", "B -1.07 0.76 -1.84", "B -1.07 0.76 1.84", "B 2.13 0.76 0.00", "B 0.00 -2.26 0.00", "As -0.01 0.01 -3.42", "As -0.01 0.01 3.42", "As 2.98 0.01 -1.71", "As 2.98 0.01 1.71", "As 0.99 -2.81 -1.71", "As 0.99 -2.81 1.71", "As 1.99 2.80 0.00", "As -1.97 -2.81 0.00", "As -1.00 2.80 -1.72", "As -1.00 2.80 1.72", "As -2.97 0.01 1.72", "As -2.97 0.01 -1.72"]}}, "notes_on_the_results": {"doubts": ["With the guest replaced by As again, with or without one displaced atom put back on its site, the dislocation relaxed up to 0.07 eV below the clean cell in r²SCAN. In every method such a fall is taken off the binding of each state whose core has changed in that way, which the main one's hasn't. A state that is only about halfway there is unsure by the whole fall, and a level includes any difference between its two charges' falls."]}, "run_times": ["r²SCAN relaxation of the host alone in the dipole's cell, with a search for lower electronic states, in our DFT code (576 atoms): 20 s on one H100.", "a search of a defect's sites and shapes, with the learned potential PET-MAD, 2 runs (576 atoms): 238 to 305 s each on 16 vCPUs (AMD EPYC 9755).", "r²SCAN relaxation of the defect in the dipole's cell, with a search for lower electronic states, in our DFT code, 27 runs (576 atoms): 21 to 69 s each on one H100.", "relaxations with a learned potential, and not DFT, 8 runs (576 atoms): 3 to 14 s each on one shared H100.", "r²SCAN relaxation of the host after the guest has left, in the dipole's cell, with a search for lower electronic states, in our DFT code, 6 runs (576 atoms): 24 to 36 s each on one H100.", "HSE06 single point of the defect in the dipole's cell, with a search for lower electronic states, in our DFT code, 3 runs (576 atoms): 35 to 44 s each on one H100.", "HSE06 single point of the host alone in the dipole's cell, with a search for lower electronic states, in our DFT code (576 atoms): 34 s on one H100.", "HSE06 single point of the host after the guest has left, in the dipole's cell, with a search for lower electronic states, in our DFT code (576 atoms): 39 s on one H100.", "r²SCAN relaxation of carriers that the clean core traps, in the dipole's cell, with a search for lower electronic states, in our DFT code, 2 runs (576 atoms): 22 s each on one H100.", "HSE06 single point of carriers that the clean core traps, in the dipole's cell, with a search for lower electronic states, in our DFT code (576 atoms): 34 s on one H100.", "dielectric-dependent r²SCAN hybrid single point of the defect in the dipole's cell, with a search for lower electronic states, in our DFT code (576 atoms): 45 s on one H100.", "dielectric-dependent r²SCAN hybrid single point of the host alone in the dipole's cell, with a search for lower electronic states, in our DFT code (576 atoms): 42 s on one H100.", "r²SCAN relaxation of the host alone in the perfect supercell, with a search for lower electronic states, in our DFT code (576 atoms): 20 s on one H100.", "r²SCAN relaxation of the defect in the perfect supercell, with a search for lower electronic states, in our DFT code, 3 runs (576 atoms): 23 to 27 s each on one H100.", "HSE06 single point of the defect in the perfect supercell, with a search for lower electronic states, in our DFT code (576 atoms): 38 s on one H100.", "HSE06 single point of the host alone in the perfect supercell, with a search for lower electronic states, in our DFT code (576 atoms): 38 s on one H100.", "dielectric-dependent r²SCAN hybrid single point of the defect in the perfect supercell, with a search for lower electronic states, in our DFT code (576 atoms): 49 s on one H100.", "dielectric-dependent r²SCAN hybrid single point of the host alone in the perfect supercell, with a search for lower electronic states, in our DFT code (576 atoms): 47 s on one H100."]}